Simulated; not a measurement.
{"formula": "Cm2SeF4", "space_group": "R-3m", "property": "magnetic ordering temperature, exchange couplings and magnons", "method": {"name": "r²SCAN fit to collinear orders' energies, with a classical Monte Carlo", "program": "The DFT code and UppASD 6.0.2", "known_error": "Our tests had too few crystals with such spins to give its error."}, "notes": ["The couplings are from the energies of collinear orders, with the relaxed crystal held. 16 runs were made, in cells of up to 28 atoms. The k-meshes have 24 to 100 points.", "The Curie–Weiss temperature is much rougher than an ordering temperature, and can have the wrong sign where couplings compete.", "With the same couplings, quantum spins S would have mean-field and Curie–Weiss temperatures (S + 1)/S times as large as these classical ones.", "The remaining notes are on the crystal's structure and ground state.", "Nearly all the compounds of Cm from which the hull is built are copies of like elements' compounds, so a missing competing phase is likelier than usual.", "The gap of a halide in r²SCAN is typically 25 to 35% too narrow, by our tests.", "With spin–orbit coupling a gap in r²SCAN is usually too narrow, so it needn't be nearer the real one than the gap without.", "r²SCAN can choose the wrong magnetic order, or give one to a crystal that really has none."], "structure": {"cell": {"a": 4.089, "c": 22.729}, "sites": [["Cm", "6c", 0, 0, 0.2434], ["Se", "3a", 0, 0, 0], ["F", "6c", 0, 0, 0.1397], ["F", "6c", 0, 0, 0.4317]], "relaxed_in": "r²SCAN", "starting_structure": "a calculated one, made by putting other elements into a structure from the Materials Project or the Crystallography Open Database, with its cell estimated from like compounds, by learned potentials and a fit to DFT's volumes"}, "values": {"neel_temperature_K": null}, "ground_state": {"method": "r²SCAN", "program": "dft", "energy_above_hull_meV_per_atom": 0, "magnetic_order": "antiferromagnetic"}, "notes_on_the_results": {"notes": ["Because of the f moments of Cm, none of the figures below is given as a value.", "They are fitted to E = −Σ J e·e over pairs of unit vectors, so a positive J favours parallel spins. There are 7 couplings, out to 7.2 Å, which take in those of longer bonds. Of the couplings, 2 are too small to tell from none, and taken as none. The fit misses the energies by 0.01 meV per spin, where those energies span 3.5 meV per spin. The spins are Cm 7.0 μB, by the orders' net moments. Spin–orbit coupling is left out, and the functional describes the f moments of Cm badly, so what follows may be far from the truth.", "The chief couplings in meV, each with the first atom's number of such neighbours and how their spins lie: Cm–Cm −0.04 (6 at 4.09 Å, parallel), +0.29 (3 at 4.21 Å, parallel), −0.60 (3 at 4.72 Å, opposed), −0.01 (3 at 5.87 Å, parallel), −0.29 (3 at 6.25 Å, opposed).", "All of one atom's couplings add up to: Cm +3.24 meV. In such a sum each counts as positive where it favours this order. In the model, parallel spins lie 2.7 meV per spin above this order, with the structure held.", "In the model this order is stable against every small turn, so no spiral, canting or other order lies lower.", "In a classical Monte Carlo (UppASD) it orders at 9.5 K, against 13 K in mean field. The Curie–Weiss temperature is −8.1 K for these classical spins.", "Magnons, by UppASD's linear spin-wave theory without anisotropy: their band is 1.1 meV wide, and long waves travel at 0.43 km/s in the fastest direction and 0.27 in the slowest."]}, "run_times": {"this_property": ["r²SCAN single point, 11 runs (spin-polarised): from 24 s (7 atoms, 100 k-points) to 60 s (14 atoms, 48 k-points) on 4 vCPUs (Intel Xeon), summing to 7.1 min.", "r²SCAN single point, 5 runs (28 atoms, 24 k-points, spin-polarised): 13 to 61 s each on 16 vCPUs, summing to 3.0 min.", "UppASD, classical Heisenberg Monte Carlo temperature scan with the model's ground state and spin waves (4 spins and 36 couplings per cell, supercells of some thousands of spins): 21 s on 16 vCPUs (AMD EPYC).", "Together these used 81 vCPU-minutes."]}}